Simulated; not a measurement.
{"formula": "Ca2MnAl2Si4BO16", "space_group": "P-1", "property": "magnetic ground state among collinear orders", "method": {"name": "r²SCAN+U (U = 1.7 eV on Mn)", "program": "dft", "known_error": "On oxides and halides with a U in our tests, it told rightly whether a magnet has a net moment or is an antiferromagnet in 158 of 184, missed measured ordered moments by 0.3 μB on average, and gave an order to 10 of 11 that really have none. Its competing phases and elements may have used any of our builds. Put on one zero, their energies agreed within 0.13 meV per atom in nine of ten, but about one magnetic run in fifty ended in another state."}, "notes": ["The moments are spins alone, and a site's is that within a sphere whose radius is about 0.4 of its atom's shortest bond.", "A label such as O3 counts that element's sites, in the structure's order.", "In our tests on oxides, the gap in r²SCAN with a U missed measured ones by 0.5 eV on average, and was about as often too wide as too narrow."], "caution": "Some of these results are doubtful; see the notes after them.", "structure": {"cell": {"a": 7.167, "b": 8.994, "c": 9.205, "alpha": 88.15, "beta": 76.69, "gamma": 82}, "sites": [["Ca", "2i", 0.1863, 0.4227, 0.1025], ["Ca", "2i", 0.245, 0.8894, 0.6605], ["Mn", "2i", 0.2277, 0.6132, 0.4135], ["Al", "2i", 0.0519, 0.2417, 0.7999], ["Al", "2i", 0.353, 0.076, 0.9351], ["Si", "2i", 0.2173, 0.2636, 0.4497], ["Si", "2i", 0.2183, 0.9765, 0.2765], ["Si", "2i", 0.3006, 0.507, 0.7489], ["Si", "2i", 0.3587, 0.7318, 0.9826], ["B", "2i", 0.4644, 0.2111, 0.6333], ["O", "2i", 0.0203, 0.9357, 0.2467], ["O", "2i", 0.0619, 0.3111, 0.6041], ["O", "2i", 0.1003, 0.1848, 0.993], ["O", "2i", 0.1225, 0.4276, 0.8501], ["O", "2i", 0.1369, 0.1299, 0.3745], ["O", "2i", 0.2071, 0.6812, 0.1309], ["O", "2i", 0.2273, 0.6342, 0.6405], ["O", "2i", 0.2375, 0.4018, 0.3374], ["O", "2i", 0.2849, 0.8841, 0.9002], ["O", "2i", 0.3276, 0.1423, 0.7444], ["O", "2i", 0.3246, 0.8551, 0.3815], ["O", "2i", 0.3794, 0.0032, 0.1273], ["O", "2i", 0.3924, 0.5844, 0.8712], ["O", "2i", 0.4255, 0.1881, 0.4848], ["O", "2i", 0.4338, 0.2558, 0.9819], ["O", "2i", 0.4631, 0.3747, 0.6583]], "relaxed_in": "r²SCAN+U (U = 1.7 eV on Mn)", "starting_structure": "a calculated one from the Materials Project"}, "values": {"magnetic_order": "antiferromagnetic", "kind_of_order_is_decided_in_this_method": true, "net_moment_μB_per_formula_unit": 0.0, "site_moments_μB": {"Mn": [4.11, -4.11], "O3": [0.69, -0.69], "O4": [0.04, -0.04], "O9": [0.04, -0.04]}, "list_of_orders": [{"order": "the ground state's order (spins opposed in all of the Mn–Mn pairs at 4.05 Å, none at 7.33 Å and none at 7.93 Å)", "energy_meV_per_magnetic_atom": -9.0}, {"order": "spins opposed in none of the Mn–Mn pairs at 4.05 Å, all at 7.33 Å and all at 7.93 Å", "energy_meV_per_magnetic_atom": -8.9}, {"order": "spins opposed in all of the Mn–Mn pairs at 4.05 Å, all at 7.33 Å and all at 7.93 Å", "energy_meV_per_magnetic_atom": -8.5}, {"order": "spins opposed in none of the Mn–Mn pairs at 4.05 Å, all at 7.33 Å and none at 7.93 Å", "energy_meV_per_magnetic_atom": -8.4}, {"order": "parallel spins", "energy_meV_per_magnetic_atom": 0}]}, "ground_state": {"method": "r²SCAN+U", "program": "dft", "energy_above_hull_meV_per_atom": 77}, "notes_on_the_results": {"notes": ["By their coarse meshes of k-points, the list's energies can be several meV off.", "Spins are opposed in all of the Mn–Mn pairs at 4.07 Å and in none at 4.73 Å. The spins form (110) layers 1.9 to 4.0 Å apart, two up and two down.", "This is the lowest state found from 16 collinear starts. The list's distances and energies, per Mn, are from rougher runs with fewer k-points, on the structure relaxed from parallel spins. With the two compared states relaxed and with the full k-points, this state lies 10.4 meV per Mn below parallel spins. The list leaves out further states, from −8.3 up.", "The electrons with a U may settle in several states, and this is the lowest that a search found in this cell."]}}